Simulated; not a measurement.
{"formula": "Li3MnPdO6", "space_group": "C2", "property": "magnetic ground state among collinear orders", "method": {"name": "r²SCAN", "program": "dft", "known_error": "On oxides and halides that come out as metals without a U in our tests, it told rightly whether a magnet has a net moment or is an antiferromagnet in 25 of 44, and gave moments to 32 of 38 that have no magnetic order. Its competing phases and elements may have used any of our builds. Put on one zero, their energies agreed within 0.13 meV per atom in nine of ten, but about one magnetic run in fifty ended in another state."}, "notes": ["The moments are spins alone, and a site's is that within a sphere whose radius is about 0.4 of its atom's shortest bond.", "A label such as O1 counts that element's sites, in the structure's order.", "The polarisation is averaged over about 0.1 eV.", "Without a U, r²SCAN can turn an insulating oxide or halide with moments into a metal.", "r²SCAN can give a metal moments that are too large, or that the real one lacks, and can choose the wrong order."], "caution": "Some of these results are doubtful; see the notes after them.", "structure": {"cell": {"a": 5.06, "b": 8.593, "c": 5.112, "beta": 110.66}, "sites": [["Li", "2a", 0, 0, 0], ["Li", "2a", 0, 0.3411, 0], ["Li", "2b", 0, 0.5007, 0.5], ["Mn", "2b", 0, 0.8222, 0.5], ["Pd", "2b", 0, 0.162, 0.5], ["O", "4c", 0.2152, 0.9839, 0.7232], ["O", "4c", 0.2373, 0.8239, 0.2849], ["O", "4c", 0.2466, 0.1747, 0.2749]], "relaxed_in": "r²SCAN", "starting_structure": "a calculated one from the Open Quantum Materials Database"}, "values": {"magnetic_order": "ferromagnetic", "kind_of_order_is_decided_in_this_method": true, "net_moment_μB_per_formula_unit": 2.0, "magnetisation_T": 0.22, "site_moments_μB": {"Mn": 2.38, "Pd": -0.17, "O1": -0.05, "O2": -0.15, "O3": -0.04}, "spin_polarisation_at_fermi_level_percent": 99, "whole_band_gap_of_the_insulating_spin_eV": 2.3, "list_of_orders": [{"order": "parallel spins", "energy_meV_per_magnetic_atom": 0}, {"order": "spins opposed in none of the Mn–Mn pairs at 4.99 Å and half at 5.11 Å", "energy_meV_per_magnetic_atom": 13.0}, {"order": "spins opposed in none of the Mn–Mn pairs at 4.99 Å and all at 5.11 Å", "energy_meV_per_magnetic_atom": 27}, {"order": "spins opposed in half of the Mn–Mn pairs at 4.99 Å and all at 5.11 Å", "energy_meV_per_magnetic_atom": 37}, {"order": "spins opposed in all of the Mn–Mn pairs at 4.99 Å and all at 5.11 Å", "energy_meV_per_magnetic_atom": 45}]}, "ground_state": {"method": "r²SCAN", "program": "dft", "energy_above_hull_meV_per_atom": 115}, "notes_on_the_results": {"notes": ["By their coarse meshes of k-points, the list's energies can be several meV off.", "This is the lowest state found from 19 collinear starts. The list's distances and energies, per Mn, are from rougher runs with fewer k-points, on the structure relaxed from parallel spins. With the two compared states relaxed and with the full k-points, the best other state of short period (spins opposed in half of the pairs at 4.99 Å and all at 5.11 Å) lies 19.5 meV per Mn higher. An order that turns over less often, as with two layers up and two down, or unevenly, as with one spin in four, lies closer to parallel spins, at +12.1 meV per Mn with the full k-points, but isn't counted as the best other state. The list leaves out further states, from +45 up.", "The ground state's Fermi level lies about 0.4 eV below a gap of about 1.8 eV, with 1 hole between them for every 11 atoms. It is a half-metal, with its gap in the minority spin."]}}